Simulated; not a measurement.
{"material": "amorphous SiO₂/largely crystalline HfO₂ with an oxide layer of 75% Sn and 25% Li", "family": "dipole layers between amorphous silica and largely crystalline hafnia", "design": {"dopant": "Sn", "codopant": "Li", "share": 25}, "added_cations_1e14_per_cm2": {"Li": 1.81, "Sn": 5.44}, "method": "Learned potentials made this structure. NEP89 quenched the two films, and PET-MAD relaxed them, and then, with every mass set to 25 u, melted the middle of the stack at 5000 K, held it at 3200 K for 4.5 ps, cooled it to 1400 K in 9 ps and then to 100 K, and relaxed it. r²SCAN at 500 eV (PAW, Γ point, dipole correction) then relaxed it for up to 12 steps, towards 0.12 eV/Å. Atoms tagged 0 stayed where the potentials put them, and those tagged 2 moved as one body. The undoped stacks' and crystalline oxides' values were calculated beforehand in the DFT code, with the same PAW files. A threshold shift is the vacuum step of a blank, which is the same stack with a layer of HfO₂, less this stack's.", "check_against_measurements": "This method missed its check: for six elements, differences between mean shifts were 0.32 V off, where 0.25 was allowed and predicting no change gives 0.44. That supports a large change's direction, and not its size. The other quantities are unchecked. No measured shift was compared for Li. No measured shift was compared for Sn.", "limits": "There is no silicon channel, gate metal or fixed charge, and the layer was put at the interface by hand. The potentials have no explicit long-range electrostatics. PET-MAD's energies favour large dipoles more than r²SCAN's do, so it probably exaggerates differences between layers. The slab's free faces can set its gap. The melt's height is fixed by an assumed volume for each oxide, which the added thickness mostly repeats.", "note": "This is one small glass. Its step scatters from glass to glass by 0.6 to 1.2 V, depending on the layer, so only the mean of many is a prediction. A state's shares are as the DFT code divides it among the atoms, and another division would give other shares.", "zero_of_the_shifts": "The blank only adds HfO₂ to HfO₂, which should shift nothing, yet its vacuum step lies 0.26 ± 0.05 V from that of the stack with no layer, for an unknown cause. So the zero of these shifts is unsure by about that much, and those from the blank were mostly more negative than the measured ones.", "threshold_shift_of_all_cells_V": {"mean": -0.307, "standard_error": 0.076, "cells": 122, "mean_from_the_stack_with_no_layer": -0.059}, "r2SCAN": {"vacuum_step_hafnia_less_silica_eV": 0.073, "slab_gap_eV": 3.301, "highest_filled_state_shares": {"O": 0.95, "Si": 0.0, "Hf": 0.04, "Li": 0.0, "Sn": 0.0}, "lowest_empty_state_shares": {"O": 0.6, "Si": 0.03, "Hf": 0.07, "Li": 0.0, "Sn": 0.29}, "threshold_shift_V": -1.7, "largest_force_left_eV_per_angstrom": 0.067, "dopants": {"Li": {"effective_coordination_number": 3.14, "oxygen_bond_angstrom": 1.939, "share_of_its_oxygens_on_Si": 0.67, "share_of_its_oxygens_on_Hf": 0.33}, "Sn": {"effective_coordination_number": 5.09, "oxygen_bond_angstrom": 2.023, "share_of_its_oxygens_on_Si": 0.34, "share_of_its_oxygens_on_Hf": 0.66}}, "Si_O_Si_bridges": 43, "oxygens_on_one_Si": 10, "O_O_bonds": 0}, "structure_from_the_learned_potentials": {"cell_angstrom": [10.5, 10.5, 29.0], "elements": "O O O Si O Si Si Si O O O O O O Si O Si Si O O O O O O Si O Si O O Si Si Si O Si O O O Si Si O O O O O O O O Si O O O Si O Si O O O O O O Si O Si O Si O Si O Si O Si O O O O O O O Hf O O O O O O Hf Hf Hf O Hf O Hf O O Hf O O O O O O O O O O Hf O O Hf O O O O Hf O Hf Hf O O O O Hf O Hf O O Hf O O O Hf Hf O O Hf Hf Hf Hf O Hf Hf O O Hf O Li O Li O O O O O Sn O O Sn Sn O O Sn Sn O Sn O", "tags": "101000111111111001111000110001010101111100111011101011100000001001110000112112112122122211111222121211211222112211112222212112211111212222212221111111111111111111111", "positions_angstrom": [[6.246, 5.645, 10.894], [4.009, 0.845, 5.85], [1.79, 2.496, 15.104], [4.506, 9.771, 5.965], [3.148, 3.468, 6.318], [2.521, 4.906, 6.914], [3.258, 4.985, 9.813], [9.04, 2.97, 9.404], [8.279, 6.486, 14.856], [1.064, 6.17, 12.394], [9.992, 4.75, 13.767], [1.216, 8.606, 14.741], [1.751, 4.703, 10.23], [8.875, 6.84, 12.366], [4.938, 1.429, 12.357], [4.399, 2.02, 8.21], [7.486, 9.611, 6.157], [3.829, 2.224, 9.749], [5.925, 2.741, 12.329], [3.741, 1.671, 13.392], [7.711, 9.165, 11.939], [7.993, 0.663, 6.016], [10.472, 0.589, 6.4], [8.596, 8.468, 5.742], [6.214, 9.445, 11.475], [4.276, 3.766, 10.174], [9.773, 7.464, 6.298], [3.448, 8.718, 5.254], [9.188, 4.302, 8.428], [2.549, 1.265, 14.448], [3.411, 1.947, 6.913], [8.72, 5.718, 13.522], [0.634, 7.739, 5.409], [1.043, 4.88, 13.355], [2.069, 1.305, 7.571], [1.324, 0.535, 13.686], [10.194, 9.16, 12.692], [9.096, 8.349, 11.841], [1.278, 3.266, 10.864], [7.87, 3.055, 10.631], [2.666, 6.396, 6.206], [0.243, 10.16, 8.796], [9.46, 8.353, 10.276], [2.259, 2.189, 10.138], [1.404, 3.524, 12.452], [9.349, 5.873, 6.226], [6.044, 9.838, 9.898], [1.115, 9.472, 13.382], [1.518, 7.896, 9.912], [8.902, 1.745, 8.294], [4.506, 1.262, 10.799], [9.834, 4.478, 6.939], [3.784, 6.392, 10.438], [7.525, 3.107, 12.333], [10.33, 2.84, 10.354], [1.863, 9.152, 7.094], [10.144, 7.732, 7.875], [6.03, 9.548, 5.384], [9.42, 3.087, 6.134], [0.948, 4.583, 7.088], [9.185, 1.55, 6.694], [3.348, 5.159, 8.272], [5.43, 6.869, 10.421], [7.209, 9.273, 7.72], [2.166, 7.961, 5.98], [5.691, 0.019, 12.565], [0.181, 8.521, 9.232], [8.207, 2.11, 13.387], [1.078, 0.036, 7.456], [4.611, 9.432, 7.563], [5.838, 8.989, 8.518], [5.655, 7.423, 8.906], [0.563, 2.655, 17.849], [8.263, 3.888, 16.1], [1.659, 4.321, 23.694], [5.682, 4.354, 20.141], [0.546, 7.702, 20.065], [4.098, 0.812, 23.743], [9.883, 0.87, 17.897], [8.264, 4.463, 19.907], [1.694, 2.574, 21.737], [1.911, 5.079, 14.727], [1.658, 0.821, 23.69], [6.911, 7.816, 23.694], [1.058, 10.303, 17.739], [5.536, 4.315, 22.22], [0.288, 4.318, 22.218], [8.204, 6.064, 23.318], [8.867, 9.672, 18.469], [6.996, 2.737, 19.67], [6.434, 7.135, 17.616], [2.097, 6.112, 19.52], [5.999, 1.377, 15.801], [4.101, 4.314, 23.744], [5.536, 0.813, 22.221], [9.349, 0.817, 23.746], [1.11, 5.135, 17.801], [1.696, 9.566, 21.736], [8.65, 2.333, 18.614], [9.352, 4.316, 23.744], [9.169, 0.952, 16.094], [5.853, 9.813, 18.034], [9.667, 2.569, 21.928], [3.662, 7.736, 16.247], [8.867, 6.033, 17.89], [8.202, 9.564, 23.319], [9.672, 9.569, 21.93], [4.419, 2.564, 21.93], [7.106, 9.457, 19.594], [0.458, 0.847, 20.011], [6.946, 6.066, 21.735], [9.67, 6.066, 21.925], [3.047, 7.986, 19.717], [4.471, 4.097, 18.337], [5.758, 7.861, 20.024], [9.724, 4.194, 18.514], [8.201, 2.566, 23.321], [4.421, 9.563, 21.928], [6.947, 9.56, 21.737], [6.91, 4.318, 23.691], [1.66, 7.815, 23.688], [4.71, 0.841, 17.236], [1.697, 6.063, 21.732], [3.773, 6.132, 15.045], [0.44, 4.251, 20.092], [4.421, 6.064, 21.928], [0.285, 0.82, 22.22], [6.551, 0.801, 20.164], [3.093, 0.876, 19.935], [2.979, 4.187, 19.779], [2.037, 9.772, 19.603], [1.903, 2.45, 19.607], [9.352, 7.814, 23.74], [8.264, 7.665, 19.843], [0.288, 7.815, 22.216], [5.539, 7.813, 22.221], [2.952, 6.063, 23.316], [2.951, 2.565, 23.319], [4.101, 7.813, 23.744], [7.045, 6.049, 19.48], [2.952, 9.562, 23.318], [6.944, 2.564, 21.738], [6.908, 0.815, 23.691], [4.605, 7.983, 18.233], [6.441, 4.67, 17.9], [6.164, 3.997, 10.29], [3.423, 9.688, 17.911], [5.842, 5.762, 12.925], [2.357, 9.149, 12.385], [5.678, 5.704, 14.927], [5.352, 8.059, 11.53], [3.204, 0.296, 15.616], [1.018, 7.722, 17.525], [1.914, 3.77, 16.539], [5.526, 2.286, 18.36], [3.923, 6.086, 18.529], [9.775, 7.797, 18.501], [7.793, 2.114, 15.376], [3.768, 4.562, 16.424], [7.61, 4.631, 12.915], [2.438, 7.349, 11.706], [2.083, 9.087, 16.43], [3.129, 2.481, 17.77], [7.176, 5.667, 16.294], [3.703, 6.55, 13.115]]}, "structure_after_r2SCAN": {"cell_angstrom": [10.5, 10.5, 29.0], "elements": "O O O Si O Si Si Si O O O O O O Si O Si Si O O O O O O Si O Si O O Si Si Si O Si O O O Si Si O O O O O O O O Si O O O Si O Si O O O O O O Si O Si O Si O Si O Si O Si O O O O O O O Hf O O O O O O Hf Hf Hf O Hf O Hf O O Hf O O O O O O O O O O Hf O O Hf O O O O Hf O Hf Hf O O O O Hf O Hf O O Hf O O O Hf Hf O O Hf Hf Hf Hf O Hf Hf O O Hf O Li O Li O O O O O Sn O O Sn Sn O O Sn Sn O Sn O", "tags": "101000111111111001111000110001010101111100111011101011100000001001110000112112112122122211111222121211211222112211112222212112211111212222212221111111111111111111111", "positions_angstrom": [[6.175, 5.631, 10.856], [4.009, 0.845, 5.85], [1.687, 2.472, 14.965], [4.506, 9.771, 5.965], [3.148, 3.468, 6.318], [2.521, 4.906, 6.914], [3.23, 4.991, 9.81], [9.033, 2.97, 9.39], [8.269, 6.485, 14.729], [1.005, 6.17, 12.327], [9.956, 4.718, 13.653], [1.17, 8.673, 14.54], [1.712, 4.694, 10.168], [8.868, 6.826, 12.247], [4.931, 1.451, 12.321], [4.399, 2.02, 8.21], [7.486, 9.611, 6.157], [3.811, 2.227, 9.74], [5.915, 2.758, 12.276], [3.715, 1.766, 13.302], [7.667, 9.148, 11.96], [7.993, 0.663, 6.016], [10.472, 0.589, 6.4], [8.596, 8.468, 5.742], [6.181, 9.444, 11.475], [4.238, 3.77, 10.181], [9.773, 7.464, 6.298], [3.448, 8.718, 5.254], [9.188, 4.302, 8.428], [2.496, 1.286, 14.291], [3.411, 1.947, 6.913], [8.705, 5.708, 13.406], [0.634, 7.739, 5.409], [1.01, 4.878, 13.286], [2.069, 1.305, 7.571], [1.311, 0.601, 13.425], [10.216, 9.176, 12.476], [9.047, 8.347, 11.754], [1.264, 3.261, 10.828], [7.828, 3.056, 10.547], [2.666, 6.396, 6.206], [0.243, 10.16, 8.796], [9.325, 8.38, 10.172], [2.238, 2.177, 10.104], [1.425, 3.534, 12.401], [9.349, 5.873, 6.226], [6.036, 9.84, 9.894], [1.113, 9.531, 13.184], [1.432, 7.885, 9.914], [8.902, 1.745, 8.294], [4.511, 1.261, 10.761], [9.834, 4.478, 6.939], [3.734, 6.428, 10.372], [7.518, 3.098, 12.244], [10.304, 2.834, 10.354], [1.863, 9.152, 7.094], [10.144, 7.732, 7.875], [6.03, 9.548, 5.384], [9.42, 3.087, 6.134], [0.948, 4.583, 7.088], [9.185, 1.55, 6.694], [3.348, 5.159, 8.272], [5.379, 6.878, 10.413], [7.209, 9.273, 7.72], [2.166, 7.961, 5.98], [5.657, 0.032, 12.549], [0.123, 8.533, 9.229], [8.227, 2.07, 13.235], [1.078, 0.036, 7.456], [4.611, 9.432, 7.563], [5.838, 8.989, 8.518], [5.655, 7.423, 8.906], [0.544, 2.62, 17.654], [8.244, 3.838, 15.896], [1.639, 4.252, 23.479], [5.672, 4.284, 19.928], [0.528, 7.598, 19.822], [4.078, 0.742, 23.529], [9.873, 0.816, 17.71], [8.263, 4.407, 19.714], [1.674, 2.505, 21.522], [1.867, 5.08, 14.65], [1.638, 0.751, 23.476], [6.891, 7.746, 23.48], [1.059, 10.286, 17.528], [5.516, 4.246, 22.006], [0.268, 4.248, 22.004], [8.184, 5.995, 23.104], [8.856, 9.62, 18.27], [6.996, 2.671, 19.46], [6.413, 7.072, 17.433], [2.091, 6.025, 19.349], [5.984, 1.325, 15.579], [4.081, 4.244, 23.53], [5.515, 0.744, 22.007], [9.329, 0.747, 23.532], [1.114, 5.112, 17.631], [1.676, 9.496, 21.522], [8.639, 2.295, 18.388], [9.332, 4.246, 23.529], [9.156, 0.88, 15.902], [5.833, 9.746, 17.818], [9.647, 2.499, 21.714], [3.623, 7.694, 16.047], [8.854, 5.966, 17.666], [8.182, 9.494, 23.105], [9.652, 9.5, 21.716], [4.399, 2.494, 21.716], [7.09, 9.384, 19.381], [0.44, 0.786, 19.795], [6.926, 5.997, 21.52], [9.65, 5.997, 21.71], [3.02, 7.923, 19.497], [4.468, 4.028, 18.151], [5.737, 7.795, 19.814], [9.705, 4.15, 18.318], [8.181, 2.496, 23.106], [4.401, 9.493, 21.714], [6.927, 9.491, 21.523], [6.89, 4.248, 23.476], [1.64, 7.745, 23.473], [4.704, 0.776, 17.033], [1.677, 5.993, 21.517], [3.778, 6.068, 14.919], [0.438, 4.184, 19.886], [4.401, 5.994, 21.713], [0.265, 0.75, 22.006], [6.584, 0.732, 19.928], [3.083, 0.808, 19.74], [2.983, 4.111, 19.594], [2.022, 9.719, 19.403], [1.892, 2.389, 19.42], [9.332, 7.744, 23.526], [8.257, 7.595, 19.627], [0.268, 7.746, 22.001], [5.519, 7.744, 22.006], [2.932, 5.994, 23.102], [2.931, 2.496, 23.105], [4.081, 7.744, 23.53], [7.029, 5.985, 19.298], [2.932, 9.493, 23.104], [6.924, 2.495, 21.523], [6.888, 0.745, 23.476], [4.574, 7.919, 18.04], [6.441, 4.592, 17.714], [6.146, 4.006, 10.183], [3.404, 9.635, 17.699], [5.811, 5.615, 12.832], [2.398, 9.176, 12.248], [5.679, 5.65, 14.77], [5.304, 8.068, 11.513], [3.158, 0.278, 15.412], [0.921, 7.707, 17.218], [1.908, 3.723, 16.399], [5.518, 2.207, 18.152], [3.896, 6.013, 18.301], [9.753, 7.738, 18.274], [7.786, 2.055, 15.215], [3.782, 4.453, 16.218], [7.599, 4.623, 12.803], [2.387, 7.342, 11.671], [2.054, 9.061, 16.232], [3.114, 2.411, 17.585], [7.178, 5.622, 16.14], [3.661, 6.457, 12.988]]}, "run_times": ["melt and quench of 2 cells with the learned potential PET-MAD, 64 runs (165 atoms): 2,043 to 7,352 s each on 4 vCPUs (AMD EPYC, Intel Xeon).", "r²SCAN relaxation, 126 runs (165 atoms): 115 to 735 s each on 16 vCPUs (AMD EPYC, Intel Xeon).", "HSE06 single point, 3 runs (165 atoms): 440 to 572 s each on 16 vCPUs (AMD EPYC)."]}